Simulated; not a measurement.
{"formula": "V2O3F3", "space_group": "P1", "property": "band gap", "method": {"name": "HSE06, without phonons or spin–orbit coupling", "program": "dft", "known_error": "In our tests on seven magnetic oxides of Ti or V, HSE06's gap was 0.9 to 2.2 eV wider than the measured one."}, "notes": ["Whether the gap is direct is judged in the zone of the magnetic cell, which is twice as large as the crystal's primitive cell and folds its bands.", "Excitations within a partly filled d shell can absorb light far below this gap.", "The remaining notes are on the crystal's structure and ground state.", "r²SCAN+U can choose the wrong magnetic order, or give one to a crystal that really has none.", "A U can give moments to a compound with one d electron that really has none, as it does the metal SrVO₃, and VO₂, whose ions really pair."], "caution": "The crystal's structure or ground state is in some doubt; see the notes after the results.", "values": {"band_gap_eV": 2.85, "gap_type": "direct", "least_direct_gap_eV": 2.85, "sizes_of_the_largest_moments_within_atomic_spheres_μB": {"V": 0.75, "O": 0.13}}, "structure": {"cell": {"a": 5.165, "b": 5.154, "c": 12.987, "alpha": 88.94, "beta": 89.8, "gamma": 60.29}, "sites": [["V", "1a", 0, 0, 0], ["V", "1a", 0.0265, 0.9633, 0.5], ["V", "1a", 0.3223, 0.3583, 0.3408], ["V", "1a", 0.391, 0.3447, 0.8275], ["V", "1a", 0.6467, 0.657, 0.1588], ["V", "1a", 0.7209, 0.6298, 0.6685], ["O", "1a", 0.0063, 0.4257, 0.7408], ["O", "1a", 0.1342, 0.2334, 0.4044], ["O", "1a", 0.2675, 0.6532, 0.4074], ["O", "1a", 0.3703, 0.7664, 0.0755], ["O", "1a", 0.4376, 0.5542, 0.7379], ["O", "1a", 0.602, 0.4369, 0.2387], ["O", "1a", 0.6791, 0.249, 0.9039], ["O", "1a", 0.8047, 0.9125, 0.0748], ["O", "1a", 0.9239, 0.7715, 0.5748], ["F", "1a", 0.0437, 0.5648, 0.2374], ["F", "1a", 0.1066, 0.6684, 0.905], ["F", "1a", 0.2523, 0.1045, 0.9066], ["F", "1a", 0.3562, 0.9189, 0.5763], ["F", "1a", 0.4724, 0.996, 0.2381], ["F", "1a", 0.585, 0.9953, 0.7462], ["F", "1a", 0.7001, 0.0843, 0.3995], ["F", "1a", 0.7675, 0.3448, 0.5664], ["F", "1a", 0.9415, 0.3513, 0.0743]], "relaxed_in": "r²SCAN+U (U = 1 eV on V)", "starting_structure": "a calculated one from the Materials Project"}, "ground_state": {"method": "r²SCAN+U", "program": "dft", "energy_above_hull_meV_per_atom": 16, "band_gap_eV": 1.53, "magnetic_order": "antiferromagnetic"}, "notes_on_the_results": {"notes": ["The remaining notes are on the crystal's structure and ground state.", "Another structure of this formula, one built by analogy in space group P-1, is large and not calculated here, and lies about 11 meV per atom below the crystal by learned potentials' estimate. The estimate rests on a structure that a learned potential relaxed, and DFT didn't."]}, "run_times": {"this_property": ["HSE06 single point with band energies (48 atoms, 16 k-points, bands at 6 k-points, spin-polarised): 2.1 min on 32 vCPUs (AMD EPYC)."]}}